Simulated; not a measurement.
{"formula": "Mg5Pd", "space_group": "Pmma", "property": "Bader charges", "method": {"name": "r²SCAN, with Bader's analysis of the density", "program": "our DFT code", "known_error": "In our tests on over 100 crystals, our DFT code's and VASP's mean charges of an element differed by 0.01 e in the median, and by about 0.3 e at most, in perchlorates, where our DFT code's match a calculation with all the electrons."}, "notes": ["Sites are numbered by element in the order of the structure's list, and are given only where an element's atoms differ by 0.05 e or more.", "A Bader charge is not an oxidation state: in a salt it's usually smaller, and in an alloy it also counts how the atoms share the space.", "Our own script averages the atoms' charges, and gives any maximum of the density on a bond between two like atoms of a non-metal or metalloid to those atoms.", "Electrons between the atoms, as in an electride, count as an atom's unless the density has a maximum there."], "caution": "The crystal's structure or ground state is in some doubt; see the notes after the results.", "structure": {"cell": {"a": 9.472, "b": 3.219, "c": 8.035}, "sites": [["Mg", "2a", 0, 0, 0], ["Mg", "2e", 0.25, 0, 0.4433], ["Mg", "2f", 0.25, 0.5, 0.1047], ["Mg", "4j", 0.0498, 0.5, 0.6823], ["Pd", "2e", 0.25, 0, 0.8234]], "relaxed_in": "r²SCAN", "starting_structure": "a calculated one from the Alexandria database"}, "values": {"mean_charges_e": {"Mg": 0.85, "Pd": -4.25}, "charges_of_unlike_sites_e": {"Mg1": 1.1, "Mg2": 0.37, "Mg3": 0.91, "Mg4": 0.94}, "mean_basin_volumes_Å3": {"Mg": 14.1, "Pd": 52.1}}, "ground_state": {"method": "r²SCAN", "program": "our DFT code", "energy_above_hull_meV_per_atom": 52, "magnetic_order": "none"}, "notes_on_the_results": {"notes": ["The remaining notes are on the crystal's structure and ground state.", "The crystal's relaxation moved far from the starting structure.", "Another structure of this formula, one from Alexandria in space group P4/mmm, lies 13 meV per atom below the crystal."]}, "run_times": {"this_property": ["Our DFT code, r²SCAN single point with Bader charges (12 atoms, 390 k-points): 19 s on 16 vCPUs (Intel Xeon)."]}}